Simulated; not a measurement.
{"formula": "SrAu6Al", "space_group": "R-3m", "property": "plasma frequency and Fermi velocity", "method": {"name": "r²SCAN", "program": "The DFT code and BoltzTraP2 26.3.1", "known_error": "In our tests on 28 metals, its plasma frequencies missed the measured ones by 13% in the median and were mostly too high, most of all in the magnets Fe and FeSn, at 1.7 and 2.6 times the measured."}, "notes": ["BoltzTraP2 interpolated the bands from 396 irreducible k-points. The sums over the Fermi surface are at 300 K, without spin–orbit coupling. The plasma frequency is Drude's, unscreened. All electrons are taken to have one mean free path λ, which isn't calculated. Correlations that make electrons heavier are left out."], "values": {"plasma_frequency_eV": 4.55, "rms_fermi_velocity_1e5_m_per_s": 9.36, "resistivity_times_mean_free_path_1e-16_ohm_m2": 23.4, "lowest_plasma_frequency_eV": 2.24, "highest_plasma_frequency_eV": 5.34, "resistivity_times_mean_free_path_along_best_axis_1e-16_ohm_m2": 17.1, "resistivity_times_mean_free_path_along_worst_axis_1e-16_ohm_m2": 86.8}, "structure": {"cell": {"a": 6.917, "c": 12.657}, "sites": [["Sr", "3a", 0, 0, 0], ["Au", "18h", 0.1327, 0.8673, 0.2285], ["Al", "3b", 0, 0, 0.5]], "relaxed_in": "r²SCAN", "starting_structure": "a calculated one from the Alexandria database"}, "ground_state": {"method": "r²SCAN", "program": "dft", "energy_above_hull_meV_per_atom": 62, "magnetic_order": "none"}, "notes_on_the_results": {"notes": ["The plasma frequency is 5.34 eV in the ab plane and 2.24 along c, with a root mean square of 4.55. On their own k-mesh, these sums have 0.20 states per eV and atom at the Fermi level.", "The resistivity times λ is 17.1 × 10⁻¹⁶ Ω m² in the ab plane and 86.8 along c, with a harmonic mean of 23.4."]}, "run_times": {"this_property": ["r²SCAN single point with band energies (8 atoms, 7×7×7 k-mesh, bands at 58 k-points): 32 s on 4 vCPUs (Intel Xeon).", "r²SCAN single point with band energies, 4 runs (8 atoms, 7×7×7 k-mesh): from 9 s (bands at 144 k-points) to 23 s (bands at 320 k-points) on 16 vCPUs (Intel Xeon), summing to 72 s.", "BoltzTraP2, band interpolation and Boltzmann transport, 3 runs (8 atoms, 4 bands): from 10 s (144 irreducible k-points) to 16 s (396 irreducible k-points) on 4 vCPUs (AMD EPYC), summing to 37 s.", "Together these used 24 vCPU-minutes."]}}